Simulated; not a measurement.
{"formula": "Sr3Bi2V3O14", "space_group": "P-1", "property": "relaxed structure and formation energy", "method": {"name": "r²SCAN", "program": "dft", "known_error": "On oxides and halides in our tests, it missed measured formation enthalpies by 0.07 eV per atom and volumes by 1% on average. Its competing phases and elements may have used any of our builds. Put on one zero, their energies agreed within 0.13 meV per atom in nine of ten, but about one magnetic run in fifty ended in another state."}, "notes": ["The values with spin–orbit coupling rest on a further run, with no atom moved. All the others leave it out. In our tests on four compounds of Pb, formation energies lay 0.12 eV per atom below measured enthalpies on average without the coupling, and 0.03 below with it.", "The hull is built from a list of measured and predicted phases of these elements, in the same method. Most of those were relaxed by a learned potential and then loosely by DFT, which in a few left the potential's cell as it was.", "In our tests the cohesive energies of 22 transition metals missed by 0.4 eV per atom on average, and a compound carries its elements' errors in proportion.", "Without spin–orbit coupling, which lowers free atoms of Tl, Pb, Bi and Po, the cohesive energy is too high.", "The states at the Fermi level are averaged over about 0.1 eV.", "A label such as Sr1 counts that element's sites, in the structure's order.", "The formation energy is relative to fcc Sr (ferromagnetic in r²SCAN, unlike the real metal; the moments lower that metal by about 8 meV per Sr atom), rhombohedral Bi, bcc V and O₂ molecules."], "caution": "Some of these results are doubtful; see the notes after them.", "values": {"formation_energy_eV_per_atom": -2.546, "energy_above_hull_meV_per_atom": 50, "cohesive_energy_eV_per_atom": 5.44, "band_gap_eV": 0.0, "states_at_fermi_level_per_eV_per_atom": 0.21, "unenhanced_sommerfeld_coefficient_mJ_per_K2_per_mol_of_atoms": 0.49, "density_g_per_cm3": 5.47, "volume_Å3_per_atom": 14.6, "magnetic_order": "none", "formation_energy_with_spin_orbit_eV_per_atom": -2.504, "band_gap_with_spin_orbit_eV": 0.0, "states_at_fermi_level_with_spin_orbit_per_eV_per_atom": 0.21, "dimensions_of_bonding": 3, "is_polar": false, "nearest_neighbours_Å": {"V–O": 1.67, "Bi–O": 2.1, "Sr–O": 2.51}, "neighbours": {"Sr1 and Sr2": "9 O at 2.51 to 3.24 Å [more O from 3.61 Å]", "Sr3": "9 O at 2.51 to 2.94 Å", "Bi1": "6 O at 2.10 to 2.54 Å", "Bi2": "7 O (5 at 2.14 to 2.38 and 2 at 2.73 to 2.77 Å)", "V1, V2 and V3": "4 O at 1.67 to 1.75 Å [VO₄ tetrahedron, angles 102 to 117°]", "O1": "1 V at 1.67 Å and 2 Sr at 2.52 and 2.63 Å", "O2 and O8": "1 V at 1.73 Å, 1 Bi at 2.29 to 2.31 Å (V–O–Bi 129 to 147°) and 1 Sr at 2.69 to 2.71 Å", "O3 and O10": "2 Bi at 2.10 to 2.18 Å (104 to 107° apart) and 2 Sr at 2.51 to 2.66 Å", "O4": "1 V at 1.69 Å, 1 Sr at 2.58 Å and 1 Bi at 2.73 Å", "O5, O6, O9 and O12": "1 V at 1.72 to 1.75 Å, 1 Bi at 2.36 to 2.54 Å and 2 Sr at 2.60 to 2.87 Å", "O7": "1 V at 1.68 Å and 3 Sr (1 at 2.65, 1 at 2.69 and 1 at 3.01 Å)", "O11": "1 V at 1.70 Å and 3 Sr (1 at 2.51, 1 at 2.52 and 1 at 3.01 Å)", "O13": "1 V at 1.69 Å, 2 Sr at 2.60 and 3.16 Å and 1 Bi at 2.77 Å", "O14": "1 V at 1.71 Å, 1 Bi at 2.35 Å (V–O–Bi 174°) and 2 Sr at 2.94 and 3.24 Å"}, "shortest_distances_of_other_pairs_Å": {"Sr–V": 3.31, "Bi–Bi": 3.41, "Bi–V": 3.64, "Sr–Bi": 3.74}, "lowest_mixture_of_other_formulas": [{"formula": "SrBiVO5", "space_group": "P-1", "share_of_atoms": 0.727, "formation_energy_eV_per_atom": -2.526, "structure_is_from": "OQMD"}, {"formula": "Sr2V2O7", "space_group": "P-1", "share_of_atoms": 0.25, "formation_energy_eV_per_atom": -3.033, "structure_is_from": "the Materials Project"}, {"formula": "O2", "space_group": "C2/m", "share_of_atoms": 0.023, "formation_energy_eV_per_atom": -0.028, "structure_is_from": "the Materials Project"}], "energy_above_that_mixture_meV_per_atom": 50}, "structure": {"cell": {"a": 7.039, "b": 7.122, "c": 13.819, "alpha": 96.7, "beta": 97.23, "gamma": 108.57}, "sites": [["Sr", "2i", 0.2483, 0.2082, 0.4566], ["Sr", "2i", 0.26, 0.6586, 0.6821], ["Sr", "2i", 0.2547, 0.0888, 0.9412], ["Bi", "2i", 0.2467, 0.9055, 0.2005], ["Bi", "2i", 0.2449, 0.379, 0.1828], ["V", "2i", 0.1987, 0.6616, 0.4177], ["V", "2i", 0.2624, 0.6136, 0.9422], ["V", "2i", 0.2611, 0.1516, 0.7058], ["O", "2i", 0.0258, 0.3422, 0.5536], ["O", "2i", 0.0883, 0.1897, 0.7778], ["O", "2i", 0.1298, 0.0782, 0.1033], ["O", "2i", 0.1546, 0.4016, 0.9876], ["O", "2i", 0.1092, 0.6737, 0.8514], ["O", "2i", 0.1335, 0.4396, 0.3343], ["O", "2i", 0.147, -0.0106, 0.6003], ["O", "2i", 0.2942, 0.8724, 0.364], ["O", "2i", 0.349, 0.818, 0.0361], ["O", "2i", 0.3517, 0.2017, 0.2781], ["O", "2i", 0.3685, 0.6561, 0.5156], ["O", "2i", 0.3993, 0.0357, 0.7771], ["O", "2i", 0.416, 0.3726, 0.6842], ["O", "2i", 0.4727, 0.6069, 0.8944]], "relaxed_in": "r²SCAN", "before_relaxation": {"source": "a calculated one from the Materials Project", "space_group": "P-1", "cell": {"a": 7.122, "b": 7.308, "c": 14.3, "alpha": 99.12, "beta": 96.84, "gamma": 109.85}, "sites": [["Sr", "2i", 0.2271, 0.1674, 0.4419], ["Sr", "2i", 0.2547, 0.6846, 0.669], ["Sr", "2i", 0.2584, 0.0887, 0.9424], ["Bi", "2i", 0.2289, 0.8798, 0.1854], ["Bi", "2i", 0.2703, 0.3678, 0.1981], ["V", "2i", 0.2078, 0.6533, 0.4168], ["V", "2i", 0.2625, 0.6095, 0.9319], ["V", "2i", 0.273, 0.1662, 0.7052], ["O", "2i", 0.0176, 0.3438, 0.5529], ["O", "2i", 0.065, 0.1494, 0.7597], ["O", "2i", 0.1234, 0.0707, 0.1025], ["O", "2i", 0.1227, 0.3821, 0.9543], ["O", "2i", 0.1292, 0.6706, 0.8395], ["O", "2i", 0.1407, 0.4105, 0.3422], ["O", "2i", 0.1839, 0.0063, 0.5939], ["O", "2i", 0.2947, 0.8392, 0.3523], ["O", "2i", 0.3363, 0.8141, 0.0311], ["O", "2i", 0.366, 0.178, 0.2752], ["O", "2i", 0.3905, 0.6821, 0.5151], ["O", "2i", 0.411, 0.07, 0.7812], ["O", "2i", 0.4148, 0.4118, 0.7001], ["O", "2i", 0.4989, 0.6131, 0.906]]}}, "notes_on_the_results": {"notes": ["DFT reaches this structure both by itself and after a learned potential has taken the relaxation's first steps. No distortion of lower symmetry was looked for, except any that an order of spins or orbitals brings, so the crystal may be unstable against one.", "The crystal's relaxation moved far from the starting structure.", "Through its 9 O, Sr1 shares a face with 1 Sr, edges with 4 Sr, 2 Bi and 2 V, and corners with 1 Sr, 1 Bi and 4 V. Through its 9 O, Sr2 shares faces with 1 Sr and 1 Bi, edges with 3 Sr, 2 Bi and 3 V, and corners with 2 Sr and 2 V. Through its 9 O, Sr3 shares a face with 1 Bi, edges with 3 Sr, 4 Bi and 3 V, and corners with 1 Sr and 1 V. Through its 6 O, Bi1 shares edges with 5 Sr and 1 Bi, and corners with 4 V. Through its 7 O, Bi2 shares faces with 2 Sr, edges with 3 Sr and 1 Bi, and corners with 1 Sr and 5 V. Through its 4 O, V1 shares edges with 2 Sr, and corners with 4 Sr and 2 Bi. Through its 4 O, V2 shares edges with 3 Sr, and corners with 1 Sr and 4 Bi. Through its 4 O, V3 shares edges with 3 Sr, and corners with 2 Sr and 3 Bi.", "No other structure of this formula was found to lie lower.", "No lower state came from starting with parallel or opposed spins. The relaxation ended with a net 0.57 μB in its cell of 44 atoms, which counts as only a trace, so the final run had no spin.", "Its Fermi level lies about 0.2 eV below a gap of about 2.9 eV, with 2 holes between them for every 44 atoms. A functional without exact exchange, or a high symmetry, can spread out a carrier that the real crystal traps."]}, "run_times": {"relaxation_and_ground_state": ["The learned potential PET-OMat, first guess at the structure, which DFT may not use (44 atoms): 18 s on 4 vCPUs (AMD EPYC).", "r²SCAN single point, 15 runs: from 29 s to 78 s (both of those: 44 atoms, 32 k-points, spin-polarised, light settings) on 16 vCPUs, summing to 13 min.", "r²SCAN single point, 3 runs (44 atoms, 32 k-points, light settings): from 28 s to 66 s (spin-polarised) on 4 vCPUs, summing to 2.5 min.", "r²SCAN single point, 2 runs (spin-polarised, light settings): 4 s (88 atoms, 16 k-points) and 4 s (44 atoms, 32 k-points) on one H100 GPU.", "r²SCAN relaxation, 2 runs (44 atoms): 51 s (30 k-points, 8 steps) and 4.2 min (72 k-points, spin-polarised, 9 steps) on 16 vCPUs (AMD EPYC).", "r²SCAN single point with band energies (44 atoms, 84 k-points, bands at 164 k-points): 2.1 min on 16 vCPUs (AMD EPYC).", "r²SCAN single point with density of states (44 atoms, 32 k-points, 256-point k-mesh for the density of states): 61 s on 16 vCPUs (AMD EPYC).", "r²SCAN+SOC single point with density of states (44 atoms, 32 k-points, 256-point k-mesh for the density of states): 4.2 min on 16 vCPUs (AMD EPYC).", "Together these used 6.9 vCPU-hours and 8 s of an H100."]}}